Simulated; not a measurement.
{"formula": "Rb2NaTlF6", "space_group": "Fm-3m", "property": "effective masses", "method": {"name": "r²SCAN without spin–orbit coupling or phonons, as the bare bands' conductivity masses, averaged over each edge's carriers at 300 K", "program": "The DFT code and BoltzTraP2 26.3.1", "known_error": "We have no test on bands as narrow as its holes', whose masses depend strongly on the functional, and whose real carriers often hop as small polarons, while in our tests the electrons' masses of 12 semiconductors were 8% off HSE06's."}, "notes": ["The distance to the next band is the least at one k-point, among the states within 0.1 eV of the edge.", "Spin–orbit coupling on its heavy atoms can change the masses markedly.", "The remaining notes are on the crystal's structure and ground state.", "The gap of a halide in r²SCAN is typically 25 to 35% too narrow, by our tests."], "structure": {"cell": {"a": 8.793}, "sites": [["Rb", "8c", 0.25, 0.25, 0.25], ["Na", "4a", 0, 0, 0], ["Tl", "4b", 0.5, 0.5, 0.5], ["F", "24e", 0.2542, 0, 0]], "relaxed_in": "r²SCAN", "starting_structure": "a calculated one from the Materials Project"}, "values": {"electron_mass_mₑ": 0.79, "electron_density_of_states_mass_mₑ": 0.76, "effective_density_of_conduction_states_at_300_K_per_cm3": 1.7e+19, "conduction_bottom_at": "Γ", "distance_to_the_next_conduction_band_eV": 4.68, "hole_mass_mₑ": 16, "hole_density_of_states_mass_mₑ": 32, "effective_density_of_valence_states_at_300_K_per_cm3": 4.6e+21, "valence_top_at": "Γ", "distance_to_the_next_valence_band_eV": 0.0}, "ground_state": {"method": "r²SCAN", "program": "dft", "energy_above_hull_meV_per_atom": 0, "magnetic_order": "none"}, "notes_on_the_results": {"notes": ["Two bands meet at the valence top, to within 5 meV."]}, "run_times": {"this_property": ["r²SCAN single point with band energies, 4 runs (10 atoms, 4×4×4 k-mesh): from 5 s (bands at 1 k-point) to 17 s (bands at 106 k-points) on 4 vCPUs (Intel Xeon), summing to 44 s.", "r²SCAN single point with band energies, 2 runs (10 atoms, 4×4×4 k-mesh, bands at 320 k-points): 7 to 12 s each on 16 vCPUs.", "BoltzTraP2, band interpolation and Boltzmann transport (10 atoms, 6 bands, 177 irreducible k-points): 6 s on 4 vCPUs (AMD EPYC).", "Together these used 8.4 vCPU-minutes."]}}